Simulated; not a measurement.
{"formula": "Sc3MgGa", "space_group": "Cmcm", "property": "relaxed structure and formation energy", "method": {"name": "r²SCAN", "program": "dft", "known_error": "On alloys and other crystals with few anions or none in our tests, it missed measured formation enthalpies by 0.05 eV per atom and volumes by 1.5% on average. Its competing phases and elements may have used any of our builds. Put on one zero, their energies agreed within 0.13 meV per atom in nine of ten, but about one magnetic run in fifty ended in another state."}, "notes": ["A learned potential took the relaxation's first steps, and DFT finished it. No distortion of lower symmetry was looked for, except any that an order of spins or orbitals brings, so the crystal may be unstable against one.", "The hull is built from a list of measured and predicted phases of these elements, in the same method. Most of those were relaxed by a learned potential and then loosely by DFT, which in a few left the potential's cell as it was.", "In our tests the cohesive energies of 22 transition metals missed by 0.4 eV per atom on average, and a compound carries its elements' errors in proportion.", "The states at the Fermi level are averaged over about 0.1 eV.", "A label such as Sc1 counts that element's sites, in the structure's order.", "The formation energy is relative to hcp Sc (ferromagnetic in r²SCAN, unlike the real metal; the moments lower that metal by about 40 meV per Sc atom), hcp Mg and α-Ga.", "Our list of phases has no other structure of this formula, so none was compared.", "r²SCAN can give a metal moments that are too large, or that the real one lacks, and can choose the wrong order."], "values": {"formation_energy_eV_per_atom": -0.294, "energy_above_hull_meV_per_atom": 48, "cohesive_energy_eV_per_atom": 3.62, "band_gap_eV": 0.0, "states_at_fermi_level_per_eV_per_atom": 0.69, "unenhanced_sommerfeld_coefficient_mJ_per_K2_per_mol_of_atoms": 1.62, "density_g_per_cm3": 3.56, "volume_Å3_per_atom": 21.38, "magnetic_order": "ferrimagnetic", "kind_of_order_is_decided_in_this_method": true, "net_moment_μB_per_formula_unit": 0.83, "dimensions_of_bonding": 3, "is_polar": false, "nearest_neighbours_Å": {"Sc–Ga": 2.95, "Sc–Mg": 2.98}, "neighbours": {"Sc1": "2 Mg at 3.00 Å, 2 Ga at 3.04 Å and 9 Sc at 3.20 to 3.62 Å", "Sc2": "4 Ga (2 at 2.95 and 2 at 2.96 Å), 4 Mg at 2.99 Å and 6 Sc (4 at 3.37, 1 at 3.60 and 1 at 3.62 Å)", "Sc3": "2 Mg at 2.98 Å, 2 Ga at 3.02 Å and 9 Sc at 3.22 to 3.60 Å", "Mg": "8 Sc (2 at 2.98, 4 at 2.99 and 2 at 3.00 Å) and 4 Ga at 3.37 Å", "Ga": "8 Sc at 2.95 to 3.04 Å and 4 Mg at 3.37 Å"}, "lowest_mixture_of_other_formulas": [{"formula": "Sc2Ga", "space_group": "P6_3/mmc", "share_of_atoms": 0.6, "formation_energy_eV_per_atom": -0.543, "structure_is_by_analogy": true}, {"formula": "ScMg", "space_group": "Pm-3m", "share_of_atoms": 0.4, "formation_energy_eV_per_atom": -0.039, "structure_is_from": "the Materials Project"}], "energy_above_that_mixture_meV_per_atom": 48}, "structure": {"cell": {"a": 4.771, "b": 18.788, "c": 4.77}, "sites": [["Sc", "4c", 0, 0.0569, 0.25], ["Sc", "4c", 0, 0.2498, 0.25], ["Sc", "4c", 0, 0.4414, 0.25], ["Mg", "4c", 0, 0.8461, 0.25], ["Ga", "4c", 0, 0.6573, 0.25]], "relaxed_in": "r²SCAN", "before_relaxation": {"source": "a calculated one from the Alexandria database", "space_group": "Cmcm", "cell": {"a": 4.728, "b": 19.204, "c": 4.716}, "sites": [["Sc", "4c", 0, 0.0565, 0.25], ["Sc", "4c", 0, 0.2497, 0.25], ["Sc", "4c", 0, 0.4405, 0.25], ["Mg", "4c", 0, 0.8464, 0.25], ["Ga", "4c", 0, 0.6577, 0.25]]}}, "run_times": {"relaxation_and_ground_state": ["The learned potential PET-MAD, first guess at the structure, which DFT may not use (10 atoms): 9 s on 4 vCPUs (AMD EPYC).", "r²SCAN single point, 13 runs (10 atoms): from 14 s (224 k-points, light settings) to 48 s (224 k-points, spin-polarised, light settings) on 4 vCPUs (AMD EPYC), summing to 7.1 min.", "r²SCAN single point, 28 runs (spin-polarised): from 10 s (10 atoms, 256 k-points, light settings) to 68 s (20 atoms, 144 k-points, light settings) on 16 vCPUs (AMD EPYC), summing to 11 min.", "r²SCAN relaxation (10 atoms, 196 k-points, spin-polarised, 5 steps): 22 s on 16 vCPUs (AMD EPYC).", "r²SCAN single point, 5 runs (10 atoms, 224 k-points, spin-polarised, light settings): 55 s to 3.3 min each on 4 vCPUs (AMD EPYC), summing to 11 min.", "r²SCAN single point with band energies (10 atoms, 448 k-points, bands at 200 k-points, spin-polarised): 29 s on 16 vCPUs (AMD EPYC).", "Together these used 4.5 vCPU-hours."]}}